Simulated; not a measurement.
{"formula": "Pd2TiSn", "space_group": "Fm-3m", "property": "relaxed structure and ground state", "method": {"name": "r²SCAN+D3", "program": "dft", "in_general": "The crystal is relaxed with density functional theory in a plane-wave PAW code, using r²SCAN+D3, with spin. That is r²SCAN, a meta-GGA functional, with the D3(BJ) correction for dispersion forces. DFT starts from a learned potential's guess (PET-MAD or PET-OMat) where that lies near the starting structure, and from the starting structure too where the guess goes far. A few collinear magnetic orders are tried wherever a moment survives, and the relaxation keeps the starting symmetry unless such an order lowers it. All this is at 0 K, for perfectly ordered crystals, without zero-point energy, spin–orbit coupling or a Hubbard U. D3 adds an attraction between pairs of atoms, whose strength goes by their elements and their numbers of neighbours. It is used with Becke–Johnson damping and without its three-body term. D4 has one, but its pair terms differ too, since they depend on charges and have other fitted numbers. In the binding between layers, chains or molecules, that difference outweighed the triples in about half of 38 crystals that we compared. For some elements the pairs' strength can change abruptly with the number of neighbours, which put steps of up to 75 meV per atom in the energies of their measured crystals as we scaled the cells. Such steps turned up with Cr, Mn, Fe, Co, Ni, Ge, Mo, Tc, Ru, Pd, In, Sn, W, Re, Tl and Pb, though seldom with some of them.", "caveats": ["Grey tin, the reference for Sn, really lies about 0.02 eV per atom below white tin, the metal (Mehl et al., arXiv:2010.07168), and r²SCAN makes that 0.13. So a metal's formation energy can be about 0.1 eV too high for each Sn atom, as our fit to measured intermetallics also finds, with a wide scatter. That changes its energy above competing phases only as far as elemental Sn is one of those competing phases."]}, "notes": ["Grey tin, the reference for Sn, really lies about 0.02 eV per atom below white tin, the metal (Mehl et al., arXiv:2010.07168), and r²SCAN makes that 0.13. So a metal's formation energy can be about 0.1 eV too high for each Sn atom, as our fit to measured intermetallics also finds, with a wide scatter. That changes its energy above competing phases only as far as elemental Sn is one of those competing phases.", "The dispersion term of r²SCAN+D3 can change abruptly with an atom's number of neighbours. As we scaled measured crystals' cells, this put steps of up to 2 meV per atom in the energies of some with Pd, and of up to 6 meV per atom in the energies of some with Sn. We didn't check this crystal or its elements' references for such a step. One could make its cell and energy wrong."], "values": {"volume_Å3_per_atom": 16.24, "density_g_per_cm3": 9.7, "formation_energy_eV_per_atom": -0.634, "band_gap_eV": 0.0, "magnetic_order": "none"}, "structure": {"cell": {"a": 6.381}, "sites": [["Pd", "8c", 0.25, 0.25, 0.25], ["Ti", "4a", 0, 0, 0], ["Sn", "4b", 0.5, 0.5, 0.5]], "relaxed_in": "r²SCAN+D3", "starting_structure": "a calculated one from the Materials Cloud three-dimensional crystals database, as copied in the data set Massive Atomic Diversity", "before_relaxation": {"space_group": "Fm-3m", "cell": {"a": 6.374}, "sites": [["Pd", "8c", 0.25, 0.25, 0.25], ["Ti", "4a", 0, 0, 0], ["Sn", "4b", 0.5, 0.5, 0.5]]}}, "notes_on_the_results": {"notes": ["Relaxed Pd₂TiSn: space group Fm-3m, 4 atoms in the primitive cell, 16.24 Å³ per atom, 9.70 g/cm³", "Neighbours: Pd has 4 Sn at 2.76 Å, 4 Ti at 2.76 Å and 6 Pd at 3.19 Å. Ti has 8 Pd at 2.76 Å and 6 Sn at 3.19 Å. Sn has 8 Pd at 2.76 Å and 6 Ti at 3.19 Å.", "Formation energy: −0.634 eV per atom, from fcc Pd (space group Fm-3m, ferromagnetic in r²SCAN+D3, unlike the real metal; the moments lower it by about 10 meV per atom), ω-Ti (space group P6/mmm; r²SCAN+D3 puts this form 22 meV per atom lower than hcp Ti) and grey Sn (space group Fd-3m).", "Magnetism: no moments. No lower state came from starting with parallel or opposed spins.", "Band gap (r²SCAN+D3): none, so it is a metal. The density of states at the Fermi level, averaged over about 0.1 eV, is 0.56 per eV per atom."]}, "run_times": {"this_calculation": ["r²SCAN+D3 single point, 7 runs: from 3 s (4 atoms, 5×5×5 k-mesh, spin-polarised) to 18 s (8 atoms, 256 k-points, spin-polarised, light settings) on 4 vCPUs (AMD EPYC), summing to 60 s.", "r²SCAN+D3 relaxation, 2 runs (4 atoms): 4 s (8×8×8 k-mesh, 5 steps) and 7 s (15×15×15 k-mesh, 3 steps) on 4 vCPUs (AMD EPYC).", "r²SCAN+D3 single point with band energies (4 atoms, 9×9×9 k-mesh, bands at 132 k-points): 8 s on 4 vCPUs (AMD EPYC).", "s-dftd3, D3 dispersion energies at several volumes (4 atoms): 2 s on 4 vCPUs (AMD EPYC).", "Together these used 5.4 vCPU-minutes."]}}